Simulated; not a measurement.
{"formula": "MnRh2Se4", "space_group": "Fd-3m", "property": "effective masses", "method": {"name": "r²SCAN without spin–orbit coupling or phonons, as the bare bands' conductivity masses, averaged over each edge's carriers at 300 K", "program": "The DFT code and BoltzTraP2 26.3.1", "known_error": "We have no test on magnets, whose masses depend strongly on the functional."}, "notes": ["The distance to the next band is the least at one k-point, among the states within 0.1 eV of the edge.", "The moments are held in their order, which a real crystal may have lost at 300 K. Another order, even of nearly the same energy, can halve or double a heavy mass.", "Coordinates of k are in the reciprocal axes of the conventional cell.", "The remaining notes are on the crystal's structure and ground state.", "r²SCAN can choose the wrong magnetic order, or give one to a crystal that really has none."], "caution": "Some of these results are doubtful; see the notes after them.", "structure": {"origin_choice": 2, "cell": {"a": 10.517}, "sites": [["Mn", "8a", 0.125, 0.125, 0.125], ["Rh", "16d", 0.5, 0.5, 0.5], ["Se", "32e", 0.2632, 0.2632, 0.2632]], "relaxed_in": "r²SCAN", "starting_structure": "a calculated one from the Alexandria database"}, "values": {"electron_mass_mₑ": 0.39, "electron_density_of_states_mass_mₑ": 0.73, "effective_density_of_conduction_states_at_300_K_per_cm3": 1.6e+19, "conduction_bottom_at": "X", "distance_to_the_next_conduction_band_of_its_spin_eV": 0.16, "hole_mass_mₑ": 2.1, "hole_density_of_states_mass_mₑ": 6.7, "effective_density_of_valence_states_at_300_K_per_cm3": 4.3e+20, "valence_top_at": "W", "distance_to_the_next_valence_band_of_its_spin_eV": 0.0}, "ground_state": {"method": "r²SCAN", "program": "dft", "energy_above_hull_meV_per_atom": 0, "magnetic_order": "antiferromagnetic"}, "notes_on_the_results": {"notes": ["HSE06 puts the valence top near k = (0.67, 0, 0), so the holes' masses may differ from these.", "The gap of these bands, 0.69 eV, is well under HSE06's, 1.45, but HSE06 can overstate the gaps of such compounds, so either may be the nearer.", "The remaining notes are on the crystal's structure and ground state.", "Without a U, the gap in r²SCAN of a compound with moments on an open d shell can be several times too narrow."]}, "run_times": {"this_property": ["r²SCAN single point with band energies (14 atoms, 5×5×5 k-mesh, bands at 16 k-points, spin-polarised): 38 s on 4 vCPUs (AMD EPYC).", "r²SCAN single point with band energies, 5 runs (14 atoms, 5×5×5 k-mesh, spin-polarised): from 30 s (bands at 61 k-points) to 1.7 min (bands at 320 k-points) on 16 vCPUs (AMD EPYC), summing to 5.5 min.", "BoltzTraP2, band interpolation and Boltzmann transport (14 atoms, 14 bands, 377 irreducible k-points): 13 s on 4 vCPUs (Intel Xeon).", "Together these used 92 vCPU-minutes."]}}